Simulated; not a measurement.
{"formula": "CuNbO3", "space_group": "P2_1/c", "property": "point defect", "of": {"defect": "Ho on Cu's site"}, "method": {"name": "r²SCAN supercell at one k-point, searched from several starting structures in PBEsol, relaxed in VASP, given its energies by single points in our DFT code, corrected for its size, and set against HSE06's band edges, with the 4f electrons of Ho held in the core, as many as Ho³⁺ has", "program": "VASP 6.6.1 for the supercells' structures, with our DFT code for their energies, our DFT code for the band edges and the permittivity, and pydefect 0.10.1 for the correction", "known_error": "This sort of defect wasn't checked systematically, but donors' levels deeper than 0.1 eV were 0.4 eV from measured ones on average, and anion vacancies' 0.6 eV; any level at which the 4f shell of Ho gains or loses an electron is missing, and so is any charge that needs one; formation energies were 0.5 eV off for Schottky and Frenkel pairs, nearly all in halides, and a like calculation of neutral oxygen vacancies was 0.8 eV off. All those tests but the oxygen vacancies' had VASP's energies for the supercells, and not our DFT code's. The cells weren't relaxed again in our DFT code, which would usually change the energies only slightly."}, "notes": ["Charges from +2 to 0 were calculated, in a supercell of 80 atoms whose images lie 10.2 Å apart. There, at one mean-value k-point, away from Γ, VASP relaxed twelve defect structures with PBEsol, and then, with r²SCAN, the best at each charge that the defect held. A relaxation stops, often at its first step in the second functional, once it is predicted to gain under 4 meV more in the first or 8 meV in the second, and that gain is counted. One that runs out of steps may have up to 50 meV left. The size correction (after Kumagai and Oba) uses a static permittivity of 35 to 54 by axis. Of two sites it is on the one that is lowest at a charge of +2, by 0.01 eV in PBEsol. Its other charges were started only there, and on another site its levels may differ.", "Only the nearest neighbours are listed, so longer bonds may be left out.", "The remaining notes are on the crystal's structure and ground state.", "A real form can lie above another if it is made at high pressure or temperature. DFT can also misrank two forms, as r²SCAN puts rutile above anatase, and hcp Co above bcc.", "r²SCAN binds monovalent Cu in oxides too weakly against divalent Cu and the metal, by about 0.1 eV for each Cu atom in our test against measurement. So it makes Cu₂O unstable against CuO and Cu, though the real one is stable.", "r²SCAN puts Cu's and Ag's filled d levels too high, so such a compound's gap is typically 0.8 to 1.5 eV too narrow, and can close."], "caution": "Some of these results are doubtful; see the notes after them.", "structure": {"cell": {"a": 5.65, "b": 5.115, "c": 7.685, "beta": 95.35}, "sites": [["Cu", "4e", 0.2403, 0.2303, 0.0025], ["Nb", "4e", 0.2584, 0.732, 0.2815], ["O", "4e", 0.0527, 0.0646, 0.8079], ["O", "4e", 0.247, 0.6215, 0.0056], ["O", "4e", 0.437, 0.0549, 0.1917]], "relaxed_in": "r²SCAN", "starting_structure": "a measured one from the Crystallography Open Database"}, "values": {"host_band_gap_eV": 1.82, "stable_charges": [2, 1, 0], "further_charges_may_be_stable": true, "transition_levels": [{"charges": "+2/+1", "above_valence_band_eV": 1.78, "below_conduction_band_eV": 0.04, "kind": "shallow donor"}, {"charges": "+1/0", "above_valence_band_eV": 1.81, "below_conduction_band_eV": 0.01, "kind": "shallow donor"}], "formation_energy_with_fermi_level_at_valence_band_top_eV": {"+2": -0.62, "+1": 1.16, "0": 2.97}, "formation_energy_with_fermi_level_in_mid_gap_eV": 1.2, "growth_for_these_energies": {"favours_the_defect": "most", "chemical_potentials_from_elements_at_0_K_eV": {"Ho": -8.54, "Cu": 0.0}, "in_equilibrium_with": ["the phases into which the crystal would decompose, in its place", "elemental Cu", "solid CuO from the Materials Project", "solid Nb₂O₅ from the Materials Project", "solid HoNbO₄ from the Materials Project"]}}, "ground_state": {"method": "r²SCAN", "program": "our DFT code", "energy_above_hull_meV_per_atom": 73, "magnetic_order": "none"}, "notes_on_the_results": {"notes": ["Aligned by the mean electrostatic potential, HSE06's valence-band top lies 0.89 eV below r²SCAN's, and its conduction-band bottom 0.12 eV above r²SCAN's, whose gap is 0.82 eV with the supercell's settings. Unless it is said below, a deep level stays put while those edges move, so its depth changes by that edge's shift.", "The formation energies and levels are from single points in our DFT code with r²SCAN, at the same k-point, on the structures that VASP relaxed: the perfect cell's and the defect's at a charge of +2. The elements' energies are our DFT code's too, as the chemical potentials are. The structures, the spins, the orbitals that decide which states count and the band masses are VASP's. So are r²SCAN's own gap and band edges above. Our DFT code holds the 4f electrons of Ho in the core too, with an f projector that was set by agreement with VASP.", "The level (+2/+1) is shallow: no deeper state of its electron was found by a search that began in PBEsol, and a hydrogen-like model with a calculated band mass of 1.3 free-electron masses binds it by roughly 0.035 eV. The level (+1/0) is shallow: no deeper state of its electron was found by a search that began in PBEsol, and a hydrogen-like model with a calculated band mass of 1.3 free-electron masses binds it by under 0.01 eV.", "At a charge of +2, it has 5 O at 2.14 to 2.56 Å, where Cu had 3 O at 1.94 to 2.00 Å.", "These energies put the crystal 73 meV per atom above its competing phases of other formulas, so it is taken as level with them, which narrows the chemical potentials' range or fixes them.", "The 4f electrons of Ho are held in the core, so any band edge, level or trapping that they would bring is left out. No run was made at a negative charge, since the search stops where PBEsol shows no level of the defect's own for more electrons, so such a state isn't ruled out.", "O₂ is taken as no richer than at 1000 K and 1 bar, and all else is at 0 K. With the Fermi level less than 0.31 eV above the valence-band top its energy is below zero, so it would form until it had pushed the Fermi level back. No growth is in equilibrium with so unstable a crystal. Its own atoms' chemical potentials are on average 0.07 eV higher than those that are used, and one element's may be many times that, which would shift the formation energies, but not the levels.", "The remaining notes are on the crystal's structure and ground state.", "The crystal's relaxation began in space group Pc with 20 atoms in the primitive cell, and ended within 0.03 Å of the higher symmetry of space group P2_1/c.", "Another structure of this formula, a measured one (COD 1530352) in space group C2/m, lies 41 meV per atom below the crystal."]}, "run_times": {"this_property": ["Our DFT code, r²SCAN single point (20 atoms, 48 k-points): 16 s on 4 vCPUs (Intel Xeon).", "Our DFT code, r²SCAN single point (20 atoms, 168 k-points): 8 s on 16 vCPUs (AMD EPYC).", "Our DFT code, HSE06 single point with band energies (20 atoms, 72 k-points, bands at 4 k-points): 2.9 min on 16 vCPUs (Intel Xeon).", "Our DFT code, r²SCAN single point with band energies (20 atoms, 80 k-points, bands at 4 k-points): 19 s on 4 vCPUs (Intel Xeon).", "Our DFT code, r²SCAN DFPT Γ-point phonons, permittivity and Born charges with their ground state (20 atoms, 96 k-points, further k-points of its own for the field's response): 1.9 min on 16 vCPUs (AMD EPYC).", "pydefect, finite-size charge corrections, 13 runs: 3 to 4 s each on 4 vCPUs (AMD EPYC), summing to 41 s.", "Our DFT code, r²SCAN single point (80 atoms, 1 k-point, charged cell): 16 s on 16 vCPUs (Intel Xeon).", "Our DFT code, r²SCAN single point (80 atoms, 1 k-point): 52 s on 4 vCPUs (Intel Xeon).", "Its runs, timed or not, include those on the perfect crystal, and any on an element, but not those behind its hull of competing phases."]}}